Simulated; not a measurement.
{"formula": "Zr2CoGe2", "space_group": "C2/m", "property": "relaxed structure and formation energy", "method": {"name": "r²SCAN", "program": "dft", "known_error": "On magnetic metals in our tests, it missed measured formation enthalpies by 0.08 eV per atom and volumes by 2% on average. Its competing phases and elements may have used any of our builds. Put on one zero, their energies agreed within 0.13 meV per atom in nine of ten, but about one magnetic run in fifty ended in another state."}, "notes": ["A learned potential took the relaxation's first steps, and DFT finished it. No distortion of lower symmetry was looked for, except any that an order of spins or orbitals brings, so the crystal may be unstable against one.", "The hull is built from a list of measured and predicted phases of these elements, in the same method. Most of those were relaxed by a learned potential and then loosely by DFT, which in a few left the potential's cell as it was.", "In our tests the cohesive energies of 22 transition metals missed by 0.4 eV per atom on average, and a compound carries its elements' errors in proportion.", "The states at the Fermi level are averaged over about 0.1 eV.", "A label such as Zr1 counts that element's sites, in the structure's order.", "The formation energy is relative to ω-Zr (lower in r²SCAN than its usual form), ferromagnetic fcc Co (lower in r²SCAN than its usual form) and diamond Ge.", "Our list of phases has no other structure of this formula, so none was compared.", "r²SCAN puts the magnetic metals Cr, Fe and Co too low in energy beside many of their compounds, so one that has been made can seem unstable, most of all where that element is among its competing phases. In our tests, the formation energies of CoSb, Co₂P, Zr₂Co, HfCo₂, FeGe, FeSi and Cr₃Si lay about 0.1 to 0.2 eV per atom above measured ones, but those of Pt's alloys with Cr or Fe (CrPt₃, FePt, FePt₃ and Fe₃Pt) lay about as far below.", "r²SCAN can give a metal moments that are too large, or that the real one lacks, and can choose the wrong order."], "values": {"formation_energy_eV_per_atom": -0.756, "energy_above_hull_meV_per_atom": 3, "cohesive_energy_eV_per_atom": 5.53, "band_gap_eV": 0.0, "states_at_fermi_level_per_eV_per_atom": 0.36, "unenhanced_sommerfeld_coefficient_mJ_per_K2_per_mol_of_atoms": 0.85, "density_g_per_cm3": 7.6, "volume_Å3_per_atom": 16.9, "magnetic_order": "antiferromagnetic", "kind_of_order_is_decided_in_this_method": true, "net_moment_μB_per_formula_unit": 0.0, "dimensions_of_bonding": 3, "is_polar": false, "nearest_neighbours_Å": {"Co–Ge": 2.3, "Zr–Ge": 2.74}, "neighbours": {"Zr1": "7 Ge (2 at 2.74, 4 at 2.91 and 1 at 3.15 Å), 4 Co (2 at 2.85, 1 at 2.90 and 1 at 3.01 Å) and 5 Zr at 3.33 to 3.63 Å", "Zr2": "6 Ge at 2.76 to 2.94 Å, 2 Co at 3.17 Å and 7 Zr at 3.26 to 3.63 Å", "Co": "4 Ge (2 at 2.30, 1 at 2.41 and 1 at 2.45 Å), 6 Zr at 2.85 to 3.17 Å and 2 Co at 3.03 Å", "Ge1": "3 Co (2 at 2.30 and 1 at 2.41 Å), 1 Ge at 2.60 Å and 6 Zr (1 at 2.76, 4 at 2.91 and 1 at 3.15 Å)", "Ge2": "1 Co at 2.45 Å, 1 Ge at 2.59 Å and 7 Zr at 2.74 to 2.94 Å"}, "lowest_mixture_of_other_formulas": [{"formula": "ZrCoGe", "space_group": "Pnma", "share_of_atoms": 0.6, "formation_energy_eV_per_atom": -0.682, "structure_is_from": "the Materials Project"}, {"formula": "ZrGe", "space_group": "Pnma", "share_of_atoms": 0.4, "formation_energy_eV_per_atom": -0.875, "structure_is_from": "the Materials Project"}], "energy_above_that_mixture_meV_per_atom": 3}, "structure": {"cell": {"a": 9.978, "b": 3.997, "c": 9.621, "beta": 118.28}, "sites": [["Zr", "4i", -0.0026, 0, 0.1716], ["Zr", "4i", 0.1853, 0, 0.5995], ["Co", "4i", 0.2779, 0, 0.1293], ["Ge", "4i", 0.352, 0, 0.925], ["Ge", "4i", 0.4816, 0, 0.6247]], "relaxed_in": "r²SCAN", "before_relaxation": {"source": "a calculated one, made by putting other elements into a structure from the Materials Project or the Crystallography Open Database and relaxing it with the learned potential PET-OMat", "space_group": "C2/m", "cell": {"a": 10.078, "b": 3.981, "c": 9.62, "beta": 118.4}, "sites": [["Zr", "4i", 0.0001, 0, 0.1734], ["Zr", "4i", 0.1887, 0, 0.6005], ["Co", "4i", 0.2791, 0, 0.1291], ["Ge", "4i", 0.3528, 0, 0.9256], ["Ge", "4i", 0.4826, 0, 0.6247]]}}, "notes_on_the_results": {"notes": ["The relaxed crystal is itself among the listed phases, one built by analogy with a form of Zr₂CoSi₂."]}, "run_times": {"relaxation_and_ground_state": ["The learned potential PET-OMat, first guess at the structure, which DFT may not use (10 atoms): 11 s on 4 vCPUs (AMD EPYC).", "r²SCAN single point, 2 runs (10 atoms, spin-polarised): 14 s (64 k-points) and 67 s (540 k-points) on 4 vCPUs.", "r²SCAN relaxation (10 atoms, 240 k-points, spin-polarised, 6 steps): 54 s on 4 vCPUs (Intel Xeon 6975P-C).", "r²SCAN single point (10 atoms, 288 k-points, light settings): 21 s on 4 vCPUs (AMD EPYC).", "r²SCAN single point, 16 runs (spin-polarised): from 11 s (10 atoms, 288 k-points, light settings) to 46 s (20 atoms, 160 k-points, light settings) on 16 vCPUs (AMD EPYC), summing to 7.1 min.", "r²SCAN relaxation (20 atoms, 120 k-points, spin-polarised, 4 steps): 32 s on 16 vCPUs (AMD EPYC).", "r²SCAN single point with band energies (20 atoms, 270 k-points, bands at 200 k-points, spin-polarised): 1.8 min on 16 vCPUs (AMD EPYC).", "Together these used 2.7 vCPU-hours."]}}